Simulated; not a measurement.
{"formula": "Rh2TiIn", "space_group": "I4/mmm", "property": "electric field gradients and quadrupole couplings", "method": {"name": "r²SCAN", "program": "dft", "known_error": "In our tests on 74 crystals, 83 quadrupole couplings of various elements lay typically 10% from the measured ones, and within 25% four times in five, though small ones can be far off."}, "notes": ["The gradients are for atoms at rest. Vzz is the tensor's principal value of largest size. A coupling is the size of eQVzz/h, for the isotope's tabulated quadrupole moment Q (Stone, IAEA, INDC(NDS)-0833, 2021).", "Spin–orbit coupling is left out, which can move the gradients at and beside In. In our tests it moved some heavy elements' by next to nothing, and Bi's in Bi₂Se₃ by over half."], "caution": "Some of these results are doubtful; see the notes after them.", "structure": {"cell": {"a": 4.232, "c": 6.911}, "sites": [["Rh", "4d", 0, 0.5, 0.25], ["Ti", "2a", 0, 0, 0], ["In", "2b", 0, 0, 0.5]], "relaxed_in": "r²SCAN", "starting_structure": "a calculated one from the Open Quantum Materials Database"}, "values": {"sites": {"Rh": {"Vzz_1e21_V_per_m2": 1.53, "asymmetry": 0.0}, "Ti": {"Vzz_1e21_V_per_m2": -0.45, "asymmetry": 0.0, "isotope": "49Ti", "quadrupole_coupling_size_MHz": 2.66, "highest_NQR_line_MHz": 0.57}, "In": {"Vzz_1e21_V_per_m2": -0.89, "asymmetry": 0.0, "Vzz_axis": "along c", "isotope": "115In", "quadrupole_coupling_size_MHz": 16.6, "highest_NQR_line_MHz": 2.76}}}, "ground_state": {"method": "r²SCAN", "program": "dft", "energy_above_hull_meV_per_atom": 0, "magnetic_order": "none"}, "notes_on_the_results": {"notes": ["By Löwdin's projections, In's p orbital along the axis of Vzz holds 0.86 electrons, and the two across it 0.82 each on average. These counts move charge from anions to cations, so they compare only between sites with like neighbours, and to about 0.03 electron. In our tests an imbalance of under 0.2 electron followed the gradient poorly.", "At Rh and Ti, a coarser mesh of k-points may change the gradient by up to a quarter, or by 0.04 × 10²¹ V/m² where it is small."]}, "run_times": {"this_property": ["r²SCAN single point with electric field gradients (4 atoms, 16,384 k-points): 13 s on 16 vCPUs (AMD EPYC).", "r²SCAN single point with electric field gradients (4 atoms, 19×19×19 k-mesh): 26 s on 4 vCPUs (AMD EPYC).", "r²SCAN single point (4 atoms, 3,456 k-points): 21 s on 4 vCPUs (AMD EPYC).", "Together these used 6.6 vCPU-minutes."]}}